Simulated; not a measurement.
{"formula": "V5O12", "space_group": "C2", "property": "magnetic ordering temperature, exchange couplings and magnons", "method": {"name": "r²SCAN+U (U = 1 eV on V) fit to collinear orders' energies, with a classical Monte Carlo", "program": "The DFT code and UppASD 6.0.2", "known_error": "On oxides and fluorides with a U it was mostly too low, and came within a quarter of the measured ordering temperature for 7 of 9 in our first test but only 1 of 11 in a second, where it gave 0.1 to 2 times the measured one, and it was far too high for a ferromagnetic iodide."}, "notes": ["These values belong to the calculated collinear order, which may well not be the real one, and another order would have others.", "The couplings are from the energies of collinear orders, with the relaxed crystal held. 10 runs were made, in cells of up to 34 atoms. The k-meshes have 48 to 54 points.", "The Curie–Weiss temperature is much rougher than an ordering temperature, and can have the wrong sign where couplings compete.", "A coupling's neighbours are the number of such pairs that an atom of its first site has, on average.", "With the same couplings, quantum spins S would have mean-field and Curie–Weiss temperatures (S + 1)/S times as large as these classical ones.", "With a U the couplings and magnons may still be too strong. Classical spins order too low, which can hide that in the temperature.", "An element's sites are numbered as they come in the structure.", "The remaining notes are on the crystal's structure and ground state.", "r²SCAN+U can choose the wrong magnetic order, or give one to a crystal that really has none.", "A U can give moments to a compound with one d electron that really has none, as it does the metal SrVO₃, and VO₂, whose ions really pair."], "caution": "Some of these results are doubtful; see the notes after them.", "values": {"curie_temperature_K": 23, "mean_field_temperature_K": 59, "curie_weiss_temperature_K": 59, "model_keeps_the_order": true, "magnon_bandwidth_meV": 53, "mean_spins_with_what_they_induce_μB": {"V1": 1.0}, "chief_couplings": [{"pair": "V1–V1", "distance_Å": 4.89, "neighbours": 4, "J_meV": 0.98}, {"pair": "V1–V1", "distance_Å": 5.37, "neighbours": 2, "J_meV": 5.65}]}, "structure": {"cell": {"a": 5.37, "b": 8.171, "c": 8.945, "beta": 95.15}, "sites": [["V", "2a", 0, 0, 0], ["V", "2a", 0, 0.3849, 0], ["V", "2b", 0, 0.8193, 0.5], ["V", "4c", 0.2083, 0.1686, 0.2809], ["O", "4c", 0.048, 0.1911, 0.8678], ["O", "4c", 0.0487, 0.6859, 0.3569], ["O", "4c", 0.1141, 0.0131, 0.3745], ["O", "4c", 0.166, 0.5182, 0.888], ["O", "4c", 0.1779, 0.331, 0.4018], ["O", "4c", 0.1841, 0.862, 0.8965]], "relaxed_in": "r²SCAN+U (U = 1 eV on V)", "starting_structure": "a calculated one from the Alexandria database"}, "ground_state": {"method": "r²SCAN+U", "program": "dft", "energy_above_hull_meV_per_atom": 109, "magnetic_order": "ferromagnetic", "kind_of_order_is_decided_in_this_method": false}, "notes_on_the_results": {"notes": ["They are fitted to E = −Σ J e·e over pairs of unit vectors, so a positive J favours parallel spins. There are 3 couplings, out to 8.9 Å, which take in those of longer bonds. Of the couplings, 1 is too small to tell from none, and taken as none. The fit has no separate term for one bond within that reach, at 8.17 Å, so its coupling is either missing or taken in by others. The fit misses the energies by 0.01 meV per spin, where those energies span 13 meV per spin.", "All of one atom's couplings add up to: V1 +15.2 meV.", "In the model this order is stable against every small turn, so no spiral, canting or other order lies lower.", "In one direction its order has next to no stiffness, since its layers or chains are hardly coupled or since couplings cancel, and a lone layer or chain of such spins never quite orders. So the Monte Carlo's figure is only an estimate: the temperature at which the order spreads across the finite sample that was simulated, or across one of its layers. Whether and where the real crystal orders would depend on its anisotropy and on quantum fluctuations, which are left out.", "The magnons are from linear spin-wave theory without anisotropy, and some spins twist almost freely, at least in one direction, so no stiffness is given for the long waves.", "The remaining notes are on the crystal's structure and ground state.", "Another structure of this formula, one from the Materials Project in space group P2_1/c, lies 81 meV per atom below the crystal.", "The magnetic order is undecided, since the lowest states are too close to rank with confidence."]}, "run_times": {"this_property": ["r²SCAN+U single point, 10 runs (34 atoms, spin-polarised): from 22 s (48 k-points) to 57 s (54 k-points) on 16 vCPUs (AMD EPYC), summing to 6.3 min.", "UppASD, classical Heisenberg Monte Carlo temperature scan with the model's ground state and spin waves (1 spin and 3 couplings per cell, supercells of some thousands of spins): 47 s on 16 vCPUs (AMD EPYC).", "Together these used 1.9 vCPU-hours."]}}